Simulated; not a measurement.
{"formula": "CsTaSiS5", "space_group": "P-1", "property": "band gap", "method": {"name": "HSE06, without phonons or spin–orbit coupling, but for the values that name the coupling", "program": "dft", "known_error": "In our tests on 150 semiconductors to which it gave 1 to 4 eV, HSE06 missed the measured gap by 0.3 eV on average, and was up to about 1 eV too narrow in ionic ones."}, "notes": ["The change that spin–orbit coupling makes to the gap is from HSE06 made self-consistent with it."], "values": {"band_gap_eV": 1.65, "gap_type": "direct", "valence_top_at": "Γ", "conduction_bottom_at": "Γ", "least_direct_gap_eV": 1.65, "band_gap_with_spin_orbit_eV": 1.64, "least_direct_gap_with_spin_orbit_eV": 1.64}, "structure": {"cell": {"a": 6.984, "b": 7.14, "c": 9.317, "alpha": 113.43, "beta": 90, "gamma": 106.1}, "sites": [["Cs", "2i", 0.0948, 0.3217, 0.1793], ["Ta", "2i", 0.2611, 0.0326, 0.5052], ["Si", "2i", 0.4796, 0.9275, 0.123], ["S", "2i", 0.0682, 0.2607, 0.5337], ["S", "2i", 0.2019, 0.8503, 0.2073], ["S", "2i", 0.2901, 0.1585, 0.7972], ["S", "2i", 0.4275, 0.7534, 0.8687], ["S", "2i", 0.4249, 0.755, 0.5044]], "relaxed_in": "r²SCAN+rVV10", "starting_structure": "a calculated one from the Open Quantum Materials Database"}, "ground_state": {"method": "r²SCAN+rVV10", "program": "dft", "energy_above_hull_meV_per_atom": 0, "band_gap_eV": 1.18, "band_gap_with_spin_orbit_eV": 1.17, "magnetic_order": "none"}, "run_times": {"this_property": ["HSE06 single point with band energies (16 atoms, 48 k-points, bands at 4 k-points): 24 s on 32 vCPUs (AMD EPYC).", "HSE06 single point (16 atoms, 12 k-points): 20 s on 16 vCPUs (AMD EPYC).", "HSE06+SOC single point (16 atoms, 12 k-points): 71 s on 16 vCPUs (Intel Xeon).", "Together these used 37 vCPU-minutes."]}}